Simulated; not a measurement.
{"formula": "NiHg", "space_group": "Pm-3m", "property": "plasma frequency and Fermi velocity", "method": {"name": "r²SCAN", "program": "The DFT code and BoltzTraP2 26.3.1", "known_error": "In our tests on 28 metals, its plasma frequencies missed the measured ones by 13% in the median and were mostly too high, most of all in the magnets Fe and FeSn, at 1.7 and 2.6 times the measured."}, "notes": ["BoltzTraP2 interpolated the bands from 231 irreducible k-points. The sums over the Fermi surface are at 300 K, without spin–orbit coupling. The plasma frequency is Drude's, unscreened. All electrons are taken to have one mean free path λ, which isn't calculated. Correlations that make electrons heavier are left out."], "values": {"plasma_frequency_eV": 6.09, "rms_fermi_velocity_1e5_m_per_s": 6.08, "resistivity_times_mean_free_path_1e-16_ohm_m2": 8.2}, "structure": {"cell": {"a": 3.111}, "sites": [["Ni", "1a", 0, 0, 0], ["Hg", "1b", 0.5, 0.5, 0.5]], "relaxed_in": "r²SCAN", "starting_structure": "a calculated one from the Materials Project"}, "ground_state": {"method": "r²SCAN", "program": "dft", "energy_above_hull_meV_per_atom": 234, "magnetic_order": "none"}, "notes_on_the_results": {"notes": ["On their own k-mesh, these sums have 0.58 states per eV and atom at the Fermi level.", "The remaining notes are on the crystal's structure and ground state.", "The crystal's relaxation began in space group P4/mmm with 2 atoms in the primitive cell, and ended within 0.03 Å of the higher symmetry of space group Pm-3m."]}, "run_times": {"this_property": ["r²SCAN single point with band energies, 3 runs (2 atoms, 1,458 k-points): from 5 s (bands at 110 k-points) to 7 s (bands at 320 k-points) on 4 vCPUs (AMD EPYC), summing to 18 s.", "BoltzTraP2, band interpolation and Boltzmann transport, 2 runs (2 atoms, 2 bands): 7 s (110 irreducible k-points) and 7 s (231 irreducible k-points) on 4 vCPUs (AMD EPYC).", "Together these used 2.1 vCPU-minutes."]}}